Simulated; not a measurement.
{"material": "amorphous Zn₀.₆La₀.₄O₁.₂ on Si", "family": "amorphous insulators on silicon, germanium and other cubic channels", "design": {"channel": "Si", "host": "Zn", "guest": "La", "share": 0.4, "nitrogen": 0}, "what": "one periodic stack of amorphous Zn₀.₆La₀.₄O₁.₂ and Si(001), with two interfaces", "formula": "La22Zn33O82Si88", "method": "A stack is periodic, with two abrupt interfaces on Si(001), and has no native oxide, interlayer, hydrogen or fixed charge. The insulator has just enough extra anions to take the electrons of the faces' cut bonds. The insulator was melted and quenched between the faces by the learned potential PET-MAD, with every mass set to 25 u, under restraints that keep the channel whole, its back bonds free of anions, the anions apart and the film unpolarised. Then r²SCAN relaxed it for up to about eight steps at one k-point, with the channel's inner planes held, and lined up the two sides by the potentials at their atoms. The insulator's edges are medians over 6 cells of the glass alone, which PET-MAD quenched and r²SCAN relaxed. They are from PBE0 with 1/ε∞ of exact exchange, in one snapshot of PET-MAD's zero-point and 300 K vibrations. The channel's edges are HSE06's at r²SCAN's lattice, with the valence edge raised as spin–orbit coupling raises r²SCAN's. The code is our DFT code, but for the channel's lattice and spin–orbit shift and the glass's ε∞, which are VASP's.", "check_against_measurements": {"summary": "This method failed its check, against internal photoemission from one group on 12 channels and photoemission from seven groups on silicon. Between channels, a change in the insulator's conduction edge over the channel's valence edge was 0.68 eV off (root mean square), where 0.5 was allowed and predicting no change gives 0.70. A change of insulator was 0.69 eV off for electrons, against 0.64, and 0.87 for holes, against 0.92. Without silica, both were about twice as far off as predicting no change. Against internal photoemission, the conduction edges of insulators other than silica lay 0.5 eV too low on silicon, on average, and 0.5 eV too high on germanium. Barriers for holes were 0.7 eV too high on average, and Al₂O₃'s and HfO₂'s on silicon 0.9 to 2.3 eV too high. Nine of the alloy channels weren't compared, SiGe among them. The channel's gap, which the barrier for electrons subtracts, is unchecked, as are the density, the permittivity and the bonds.", "properties": {}}, "caveats": ["The potential feels no long-range field, and it sets where the ions near the interface end up, and so the interface's dipole. Melting eight pairs again in r²SCAN moved their mean barriers by up to 0.7 eV, and the standard errors leave that out.", "A stack has a gap if r²SCAN gives it over 0.3 eV at its one k-point. The others are averaged in, and the mean is unsound if they are the majority.", "By our own rule, a cell is partly crystallised if its cations' strongest Bragg peak is over half a perfect crystal's. Glassy ones have 0.15 to 0.4 of it, and some lie between.", "The hybrid's gaps of these glasses can miss those of real films by about 2 eV either way. Silica's is 9.9 eV against a measured 8.9 (Afanas'ev and Stesmans, 2000)."], "this_stack": {"electron_barrier_ev": 0.702, "hole_barrier_ev": 2.488, "r2scan_gap_at_one_k_point_ev": 1.156}, "mean_of_all_stacks": {"electron_barrier_ev": 0.856, "hole_barrier_ev": 2.334, "percent_with_a_gap": 70.0}, "partly_crystallised": false, "strongest_bragg_peak_of_the_cations": 0.176, "mean_atom_of_the_channel_faces": {"bonds_to_insulator_anions": 2.0, "bonds_to_insulator_cations": 0.0, "bonds_along_the_face": 0.0, "share_with_under_four_bonds": 0.0}, "largest_force_left_ev_angstrom": 0.118, "quench_ps": 15.0, "structure_from_learned_potential": {"lattice_angstrom": [[10.88, 0.0, 0.0], [0.0, 10.88, 0.0], [0.0, 0.0, 32.511]], "sites_fractional": [["Si", 0.0272, 0.0131, 0.4225], ["Si", 0.2334, 0.2279, 0.4209], ["Si", 0.976, 0.4842, 0.4189], ["Si", 0.2737, 0.7682, 0.417], ["Si", 0.4838, 0.9734, 0.4198], ["Si", 0.7697, 0.2685, 0.4207], ["Si", 0.5364, 0.5145, 0.4184], ["Si", 0.7433, 0.7298, 0.4134], ["Si", 0.1259, 0.3736, 0.3803], ["Si", 0.3775, 0.1222, 0.379], ["Si", 0.1302, 0.877, 0.3766], ["Si", 0.3801, 0.6187, 0.3793], ["Si", 0.6284, 0.3671, 0.3758], ["Si", 0.8793, 0.121, 0.3814], ["Si", 0.6276, 0.8753, 0.3768], ["Si", 0.8827, 0.6232, 0.3728], ["Si", 0.0, 0.249, 0.3367], ["Si", 0.2523, 0.0027, 0.3346], ["Si", 0.0048, 0.7541, 0.3342], ["Si", 0.25, 0.4984, 0.337], ["Si", 0.4977, 0.2475, 0.3355], ["Si", 0.7528, 0.0026, 0.3364], ["Si", 0.5003, 0.7484, 0.3353], ["Si", 0.7502, 0.4979, 0.3336], ["Si", 0.125, 0.125, 0.2928], ["Si", 0.375, 0.375, 0.2928], ["Si", 0.125, 0.625, 0.2928], ["Si", 0.375, 0.875, 0.2928], ["Si", 0.625, 0.125, 0.2928], ["Si", 0.875, 0.375, 0.2928], ["Si", 0.625, 0.625, 0.2928], ["Si", 0.875, 0.875, 0.2928], ["Si", 0.0, 0.0, 0.251], ["Si", 0.25, 0.25, 0.251], ["Si", 0.0, 0.5, 0.251], ["Si", 0.25, 0.75, 0.251], ["Si", 0.5, 0.0, 0.251], ["Si", 0.75, 0.25, 0.251], ["Si", 0.5, 0.5, 0.251], ["Si", 0.75, 0.75, 0.251], ["Si", 0.125, 0.375, 0.2091], ["Si", 0.375, 0.125, 0.2091], ["Si", 0.125, 0.875, 0.2091], ["Si", 0.375, 0.625, 0.2091], ["Si", 0.625, 0.375, 0.2091], ["Si", 0.875, 0.125, 0.2091], ["Si", 0.625, 0.875, 0.2091], ["Si", 0.875, 0.625, 0.2091], ["Si", 0.0, 0.25, 0.1673], ["Si", 0.25, 0.0, 0.1673], ["Si", 0.0, 0.75, 0.1673], ["Si", 0.25, 0.5, 0.1673], ["Si", 0.5, 0.25, 0.1673], ["Si", 0.75, 0.0, 0.1673], ["Si", 0.5, 0.75, 0.1673], ["Si", 0.75, 0.5, 0.1673], ["Si", 0.125, 0.125, 0.1255], ["Si", 0.375, 0.375, 0.1255], ["Si", 0.125, 0.625, 0.1255], ["Si", 0.375, 0.875, 0.1255], ["Si", 0.625, 0.125, 0.1255], ["Si", 0.875, 0.375, 0.1255], ["Si", 0.625, 0.625, 0.1255], ["Si", 0.875, 0.875, 0.1255], ["Si", 0.9948, 0.0069, 0.0832], ["Si", 0.2532, 0.2468, 0.0836], ["Si", 0.0009, 0.4999, 0.0822], ["Si", 0.2484, 0.753, 0.0827], ["Si", 0.5004, 0.9995, 0.0826], ["Si", 0.7517, 0.2493, 0.0824], ["Si", 0.4966, 0.5038, 0.0852], ["Si", 0.7563, 0.7456, 0.0842], ["Si", 0.1319, 0.3749, 0.0423], ["Si", 0.3734, 0.1208, 0.0391], ["Si", 0.1212, 0.8829, 0.0428], ["Si", 0.3795, 0.631, 0.0417], ["Si", 0.6231, 0.3808, 0.0449], ["Si", 0.8772, 0.1323, 0.0367], ["Si", 0.6345, 0.8739, 0.0441], ["Si", 0.8789, 0.6254, 0.0388], ["Si", 0.0324, 0.2413, 0.9963], ["Si", 0.2232, 0.0159, 0.9968], ["Si", 0.9849, 0.7788, 0.9994], ["Si", 0.2733, 0.4867, 0.0016], ["Si", 0.4839, 0.2738, 0.0035], ["Si", 0.7681, 0.9769, 0.9988], ["Si", 0.5311, 0.7339, 0.0022], ["Si", 0.7268, 0.5171, 0.0012], ["Zn", 0.7716, 0.1603, 0.7753], ["Zn", 0.5442, 0.3712, 0.6994], ["La", 0.034, 0.9311, 0.9051], ["O", 0.8913, 0.8924, 0.6809], ["Zn", 0.1494, 0.87, 0.4938], ["O", 0.7352, 0.6738, 0.6477], ["O", 0.1566, 0.3742, 0.8789], ["O", 0.3606, 0.0179, 0.7109], ["O", 0.229, 0.7143, 0.5985], ["O", 0.5363, 0.229, 0.9592], ["O", 0.876, 0.8774, 0.9828], ["O", 0.8604, 0.3886, 0.4276], ["Zn", 0.0773, 0.7552, 0.5802], ["La", 0.4262, 0.6552, 0.7356], ["La", 0.6843, 0.4894, 0.6116], ["La", 0.5251, 0.9748, 0.7595], ["Zn", 0.4862, 0.22, 0.5898], ["O", 0.377, 0.8714, 0.4299], ["O", 0.6882, 0.4881, 0.7222], ["O", 0.8878, 0.1336, 0.7303], ["Zn", 0.5616, 0.2246, 0.837], ["O", 0.046, 0.7476, 0.5224], ["Zn", 0.5901, 0.7848, 0.6643], ["O", 0.5137, 0.4318, 0.6452], ["Zn", 0.5022, 0.4997, 0.8462], ["O", 0.1268, 0.9897, 0.7482], ["Zn", 0.8127, 0.0745, 0.854], ["O", 0.6426, 0.6206, 0.4246], ["La", 0.2532, 0.1305, 0.8348], ["O", 0.1986, 0.5713, 0.7914], ["O", 0.874, 0.3913, 0.8791], ["O", 0.973, 0.5365, 0.6974], ["Zn", 0.7985, 0.8515, 0.8108], ["O", 0.789, 0.4108, 0.5509], ["La", 0.7546, 0.2373, 0.9314], ["Zn", 0.2066, 0.5254, 0.8473], ["O", 0.8001, 0.7535, 0.4583], ["O", 0.2777, 0.2665, 0.4672], ["O", 0.746, 0.038, 0.534], ["O", 0.2465, 0.995, 0.5192], ["O", 0.7714, 0.4416, 0.9615], ["O", 0.1274, 0.124, 0.4358], ["O", 0.056, 0.7449, 0.9571], ["Zn", 0.9835, 0.4363, 0.6483], ["O", 0.1133, 0.4178, 0.6126], ["O", 0.2323, 0.5349, 0.9565], ["O", 0.1638, 0.9426, 0.8518], ["O", 0.9229, 0.8108, 0.7704], ["O", 0.2131, 0.7298, 0.4605], ["Zn", 0.6326, 0.1277, 0.4962], ["O", 0.9945, 0.3186, 0.9561], ["O", 0.3907, 0.0987, 0.6219], ["O", 0.4123, 0.3391, 0.8362], ["O", 0.9499, 0.1262, 0.6195], ["La", 0.4031, 0.3819, 0.5148], ["Zn", 0.7344, 0.5047, 0.9002], ["O", 0.0739, 0.2304, 0.542], ["O", 0.6308, 0.6275, 0.9868], ["O", 0.5326, 0.4677, 0.4658], ["O", 0.9365, 0.8542, 0.5913], ["O", 0.828, 0.3539, 0.6567], ["O", 0.8587, 0.9037, 0.8686], ["O", 0.4379, 0.1352, 0.7966], ["O", 0.9991, 0.955, 0.4676], ["O", 0.3775, 0.3777, 0.9898], ["Zn", 0.847, 0.4035, 0.7168], ["O", 0.6621, 0.1887, 0.6017], ["O", 0.3659, 0.5707, 0.8779], ["O", 0.7109, 0.0071, 0.7952], ["O", 0.5876, 0.1913, 0.7036], ["Zn", 0.6306, 0.0084, 0.5806], ["Zn", 0.3875, 0.3072, 0.7774], ["Zn", 0.1753, 0.1488, 0.5025], ["Zn", 0.019, 0.2726, 0.8922], ["O", 0.933, 0.1248, 0.9044], ["O", 0.174, 0.9639, 0.6482], ["La", 0.0123, 0.5451, 0.9221], ["Zn", 0.9528, 0.9598, 0.7344], ["Zn", 0.2163, 0.894, 0.7025], ["O", 0.5284, 0.5825, 0.7963], ["O", 0.1766, 0.2645, 0.687], ["O", 0.2259, 0.7342, 0.7257], ["O", 0.9909, 0.5338, 0.4658], ["La", 0.3697, 0.3652, 0.9101], ["O", 0.9466, 0.3823, 0.7668], ["O", 0.3387, 0.327, 0.5828], ["O", 0.6995, 0.0154, 0.9564], ["O", 0.4318, 0.7181, 0.6544], ["O", 0.2644, 0.9484, 0.9545], ["O", 0.7323, 0.2421, 0.4682], ["O", 0.3436, 0.156, 0.8972], ["La", 0.8172, 0.6939, 0.7167], ["O", 0.4593, 0.8542, 0.8823], ["O", 0.6505, 0.1314, 0.8784], ["La", 0.4736, 0.0237, 0.927], ["Zn", 0.5583, 0.7193, 0.5527], ["O", 0.6559, 0.9335, 0.6349], ["La", 0.3385, 0.5304, 0.6138], ["O", 0.9224, 0.1754, 0.8194], ["La", 0.6959, 0.8045, 0.9043], ["O", 0.8253, 0.6468, 0.9103], ["O", 0.6908, 0.3072, 0.7999], ["La", 0.7604, 0.5266, 0.4936], ["O", 0.5908, 0.4183, 0.891], ["La", 0.8528, 0.8529, 0.5176], ["La", 0.1802, 0.1949, 0.6219], ["O", 0.4884, 0.7993, 0.9602], ["Zn", 0.4989, 0.7664, 0.8299], ["O", 0.193, 0.2499, 0.7744], ["La", 0.1463, 0.4494, 0.7373], ["O", 0.7274, 0.6835, 0.5402], ["Zn", 0.8653, 0.3518, 0.8213], ["O", 0.6116, 0.7861, 0.724], ["O", 0.1235, 0.1247, 0.9832], ["O", 0.4891, 0.1732, 0.5294], ["Zn", 0.8033, 0.8249, 0.6277], ["O", 0.3926, 0.8185, 0.7869], ["Zn", 0.0027, 0.9609, 0.6372], ["Zn", 0.0152, 0.2047, 0.7687], ["O", 0.3991, 0.4222, 0.7338], ["Zn", 0.1282, 0.3917, 0.554], ["Zn", 0.4571, 0.1201, 0.6743], ["Zn", 0.1272, 0.6077, 0.4945], ["La", 0.857, 0.2117, 0.5592], ["La", 0.3023, 0.7338, 0.9165], ["O", 0.2275, 0.5021, 0.5263], ["O", 0.5009, 0.5585, 0.5661], ["Zn", 0.2214, 0.1344, 0.7247], ["La", 0.1558, 0.7908, 0.7935], ["O", 0.1237, 0.6694, 0.8773], ["O", 0.5318, 0.0109, 0.4652], ["Zn", 0.4223, 0.0034, 0.5158], ["Zn", 0.6337, 0.4579, 0.777], ["La", 0.7733, 0.1334, 0.6651], ["O", 0.5031, 0.8869, 0.5568], ["O", 0.6708, 0.7598, 0.838], ["La", 0.3512, 0.8775, 0.6147]]}, "structure_after_r2scan": {"lattice_angstrom": [[10.88, 0.0, 0.0], [0.0, 10.88, 0.0], [0.0, 0.0, 32.511]], "sites_fractional": [["Si", 0.0228, 0.0137, 0.4209], ["Si", 0.2291, 0.2279, 0.42], ["Si", 0.9725, 0.4835, 0.4183], ["Si", 0.2699, 0.7683, 0.4163], ["Si", 0.4792, 0.974, 0.4189], ["Si", 0.7653, 0.2688, 0.4195], ["Si", 0.5331, 0.5151, 0.4168], ["Si", 0.7403, 0.7297, 0.4122], ["Si", 0.124, 0.3749, 0.38], ["Si", 0.3749, 0.1233, 0.3787], ["Si", 0.1271, 0.8765, 0.3762], ["Si", 0.3769, 0.6189, 0.379], ["Si", 0.6254, 0.3679, 0.375], ["Si", 0.8757, 0.1215, 0.3806], ["Si", 0.6256, 0.8768, 0.3767], ["Si", 0.8808, 0.6235, 0.3724], ["Si", 0.9991, 0.2489, 0.3364], ["Si", 0.251, 0.0017, 0.3344], ["Si", 0.0036, 0.753, 0.3337], ["Si", 0.249, 0.4982, 0.3363], ["Si", 0.4966, 0.2468, 0.3348], ["Si", 0.7514, 0.0019, 0.3357], ["Si", 0.4993, 0.7482, 0.3352], ["Si", 0.7496, 0.4973, 0.3333], ["Si", 0.125, 0.125, 0.2928], ["Si", 0.375, 0.375, 0.2928], ["Si", 0.125, 0.625, 0.2928], ["Si", 0.375, 0.875, 0.2928], ["Si", 0.625, 0.125, 0.2928], ["Si", 0.875, 0.375, 0.2928], ["Si", 0.625, 0.625, 0.2928], ["Si", 0.875, 0.875, 0.2928], ["Si", 0.0, 0.0, 0.251], ["Si", 0.25, 0.25, 0.251], ["Si", 0.0, 0.5, 0.251], ["Si", 0.25, 0.75, 0.251], ["Si", 0.5, 0.0, 0.251], ["Si", 0.75, 0.25, 0.251], ["Si", 0.5, 0.5, 0.251], ["Si", 0.75, 0.75, 0.251], ["Si", 0.125, 0.375, 0.2091], ["Si", 0.375, 0.125, 0.2091], ["Si", 0.125, 0.875, 0.2091], ["Si", 0.375, 0.625, 0.2091], ["Si", 0.625, 0.375, 0.2091], ["Si", 0.875, 0.125, 0.2091], ["Si", 0.625, 0.875, 0.2091], ["Si", 0.875, 0.625, 0.2091], ["Si", 0.0, 0.25, 0.1673], ["Si", 0.25, 0.0, 0.1673], ["Si", 0.0, 0.75, 0.1673], ["Si", 0.25, 0.5, 0.1673], ["Si", 0.5, 0.25, 0.1673], ["Si", 0.75, 0.0, 0.1673], ["Si", 0.5, 0.75, 0.1673], ["Si", 0.75, 0.5, 0.1673], ["Si", 0.125, 0.125, 0.1255], ["Si", 0.375, 0.375, 0.1255], ["Si", 0.125, 0.625, 0.1255], ["Si", 0.375, 0.875, 0.1255], ["Si", 0.625, 0.125, 0.1255], ["Si", 0.875, 0.375, 0.1255], ["Si", 0.625, 0.625, 0.1255], ["Si", 0.875, 0.875, 0.1255], ["Si", 0.9941, 0.0067, 0.0831], ["Si", 0.2517, 0.2473, 0.0837], ["Si", 0.9997, 0.5006, 0.0824], ["Si", 0.2477, 0.7532, 0.0829], ["Si", 0.4997, 0.9995, 0.0826], ["Si", 0.7506, 0.2497, 0.0825], ["Si", 0.4962, 0.5035, 0.085], ["Si", 0.7549, 0.7463, 0.0841], ["Si", 0.1278, 0.3741, 0.0424], ["Si", 0.3709, 0.1198, 0.0393], ["Si", 0.1197, 0.8818, 0.0427], ["Si", 0.3761, 0.63, 0.0415], ["Si", 0.6215, 0.3791, 0.0444], ["Si", 0.874, 0.1312, 0.0366], ["Si", 0.6313, 0.8727, 0.0437], ["Si", 0.8764, 0.6244, 0.0387], ["Si", 0.0281, 0.2402, 0.9965], ["Si", 0.219, 0.0165, 0.9969], ["Si", 0.9818, 0.779, 0.9996], ["Si", 0.2692, 0.4845, 0.002], ["Si", 0.4798, 0.2731, 0.0035], ["Si", 0.7647, 0.976, 0.9985], ["Si", 0.5281, 0.7318, 0.0019], ["Si", 0.7242, 0.5161, 0.0007], ["Zn", 0.7503, 0.158, 0.7746], ["Zn", 0.5242, 0.3683, 0.6974], ["La", 0.0166, 0.9267, 0.903], ["O", 0.8718, 0.8921, 0.6794], ["Zn", 0.1405, 0.8702, 0.4927], ["O", 0.7162, 0.6734, 0.646], ["O", 0.1496, 0.365, 0.8763], ["O", 0.3396, 0.0201, 0.7105], ["O", 0.2155, 0.7158, 0.5956], ["O", 0.5298, 0.2281, 0.9588], ["O", 0.874, 0.8781, 0.9826], ["O", 0.8573, 0.3875, 0.4265], ["Zn", 0.0613, 0.7544, 0.5793], ["La", 0.4071, 0.6543, 0.7354], ["La", 0.6675, 0.4854, 0.6117], ["La", 0.503, 0.9742, 0.7597], ["Zn", 0.4699, 0.2267, 0.5914], ["O", 0.3743, 0.8704, 0.4288], ["O", 0.6682, 0.485, 0.72], ["O", 0.8661, 0.1301, 0.7296], ["Zn", 0.5425, 0.2217, 0.8364], ["O", 0.0353, 0.7491, 0.5211], ["Zn", 0.5719, 0.7841, 0.663], ["O", 0.4936, 0.4148, 0.6415], ["Zn", 0.4921, 0.503, 0.8452], ["O", 0.1044, 0.9868, 0.7454], ["Zn", 0.7953, 0.0718, 0.8531], ["O", 0.6392, 0.621, 0.4234], ["La", 0.2303, 0.1452, 0.8369], ["O", 0.1803, 0.5741, 0.791], ["O", 0.8636, 0.3891, 0.8788], ["O", 0.9544, 0.5356, 0.6968], ["Zn", 0.7769, 0.8474, 0.8101], ["O", 0.7726, 0.4135, 0.5504], ["La", 0.7442, 0.2352, 0.9304], ["Zn", 0.1957, 0.5283, 0.8472], ["O", 0.7965, 0.7539, 0.4571], ["O", 0.2707, 0.267, 0.4666], ["O", 0.7351, 0.0404, 0.5336], ["O", 0.2365, 0.9962, 0.518], ["O", 0.7676, 0.4418, 0.9604], ["O", 0.1232, 0.124, 0.4341], ["O", 0.0513, 0.7429, 0.9571], ["Zn", 0.9697, 0.4347, 0.6477], ["O", 0.0994, 0.4198, 0.6118], ["O", 0.2264, 0.5307, 0.9565], ["O", 0.1441, 0.9499, 0.8495], ["O", 0.9002, 0.8084, 0.7691], ["O", 0.2085, 0.7311, 0.46], ["Zn", 0.6228, 0.1316, 0.4951], ["O", 0.9904, 0.3171, 0.9559], ["O", 0.375, 0.1011, 0.6216], ["O", 0.4016, 0.3432, 0.8349], ["O", 0.9341, 0.1258, 0.6188], ["La", 0.3963, 0.3832, 0.5138], ["Zn", 0.726, 0.5036, 0.8999], ["O", 0.0609, 0.2296, 0.541], ["O", 0.6273, 0.6255, 0.9861], ["O", 0.5268, 0.4679, 0.4643], ["O", 0.9206, 0.8514, 0.5906], ["O", 0.8129, 0.3529, 0.6555], ["O", 0.8405, 0.902, 0.867], ["O", 0.4157, 0.1369, 0.7963], ["O", 0.9916, 0.9581, 0.4662], ["O", 0.3741, 0.3772, 0.9897], ["Zn", 0.8285, 0.403, 0.7152], ["O", 0.647, 0.1897, 0.6013], ["O", 0.3547, 0.5737, 0.8769], ["O", 0.689, 0.0039, 0.7946], ["O", 0.5709, 0.1885, 0.7033], ["Zn", 0.6138, 0.0138, 0.5793], ["Zn", 0.3726, 0.3071, 0.7764], ["Zn", 0.1648, 0.1499, 0.5019], ["Zn", 0.0085, 0.2723, 0.8937], ["O", 0.9221, 0.1225, 0.9038], ["O", 0.1577, 0.9628, 0.6458], ["La", 0.0018, 0.5446, 0.9224], ["Zn", 0.9298, 0.9573, 0.7338], ["Zn", 0.1966, 0.8946, 0.7005], ["O", 0.5146, 0.5807, 0.7944], ["O", 0.1508, 0.264, 0.6869], ["O", 0.2097, 0.7351, 0.7241], ["O", 0.9865, 0.532, 0.4653], ["La", 0.3634, 0.3686, 0.91], ["O", 0.9253, 0.3799, 0.7658], ["O", 0.3176, 0.3252, 0.5799], ["O", 0.6945, 0.0139, 0.9561], ["O", 0.415, 0.7146, 0.6521], ["O", 0.2603, 0.9486, 0.9545], ["O", 0.7265, 0.2415, 0.4667], ["O", 0.3378, 0.161, 0.8968], ["La", 0.7979, 0.6944, 0.715], ["O", 0.4415, 0.8537, 0.8825], ["O", 0.6359, 0.1327, 0.8778], ["La", 0.4644, 0.0248, 0.9261], ["Zn", 0.5464, 0.721, 0.5509], ["O", 0.6381, 0.9328, 0.6331], ["La", 0.3216, 0.5325, 0.6109], ["O", 0.8997, 0.172, 0.8175], ["La", 0.6812, 0.798, 0.9044], ["O", 0.8175, 0.6469, 0.9099], ["O", 0.6721, 0.3049, 0.7994], ["La", 0.7541, 0.5305, 0.4929], ["O", 0.5786, 0.4242, 0.8909], ["La", 0.8431, 0.8571, 0.5164], ["La", 0.1625, 0.1941, 0.6225], ["O", 0.4835, 0.7952, 0.9596], ["Zn", 0.478, 0.7642, 0.831], ["O", 0.1708, 0.2491, 0.7735], ["La", 0.1243, 0.4493, 0.7379], ["O", 0.7145, 0.6886, 0.5373], ["Zn", 0.848, 0.3483, 0.8213], ["O", 0.59, 0.7874, 0.7228], ["O", 0.1205, 0.1254, 0.9829], ["O", 0.4809, 0.1754, 0.5296], ["Zn", 0.7847, 0.8255, 0.626], ["O", 0.3736, 0.8163, 0.7871], ["Zn", 0.9851, 0.9595, 0.6363], ["Zn", 0.9936, 0.2024, 0.7671], ["O", 0.3808, 0.4203, 0.7324], ["Zn", 0.1256, 0.3874, 0.5534], ["Zn", 0.4391, 0.1195, 0.6743], ["Zn", 0.1208, 0.6096, 0.4943], ["La", 0.8446, 0.2147, 0.5589], ["La", 0.2911, 0.7329, 0.919], ["O", 0.2212, 0.5042, 0.5264], ["O", 0.4899, 0.5588, 0.5647], ["Zn", 0.2003, 0.1344, 0.7249], ["La", 0.1414, 0.7954, 0.7921], ["O", 0.1124, 0.6693, 0.878], ["O", 0.5235, 0.0132, 0.4647], ["Zn", 0.412, 0.0072, 0.5149], ["Zn", 0.6151, 0.4524, 0.7747], ["La", 0.7554, 0.1311, 0.6642], ["O", 0.4891, 0.8884, 0.5556], ["O", 0.651, 0.7548, 0.8385], ["La", 0.3368, 0.8778, 0.6129]]}, "definitions": "The barrier for holes is the channel's valence edge less the insulator's, and that for electrons is the insulator's conduction edge less the channel's. By our own rule, the glass's valence edge passes over one filled level for every 20 anions, which in oxides usually puts it 0.2 to 0.7 eV under the highest, and with nitrogen can put it further. Its conduction edge passes over up to as many empty levels that are spread over fewer than ten atoms.", "run_times": ["r²SCAN and HSE06 on the channel's crystal in our DFT code (8 atoms): 26 s on 16 vCPUs (Intel Xeon).", "melt, quench and vibrations of the glass with PET-MAD, 6 runs (110 atoms): 970 to 1,112 s each on 4 vCPUs (Intel Xeon).", "r²SCAN relaxation of the glass in our DFT code, 6 runs (110 atoms): 171 to 630 s each on 16 vCPUs (AMD EPYC, Intel Xeon).", "levels of the glass in our DFT code, once with HSE06 and twice with dielectric-dependent PBE0, 6 runs (110 atoms): 381 to 832 s each on 16 vCPUs (AMD EPYC).", "melt and quench of the insulator on the channel with PET-MAD, 10 runs (225 atoms): 616 to 3,151 s each on 16 vCPUs (AMD EPYC, Intel Xeon).", "r²SCAN relaxation of the stack in our DFT code, 10 runs (225 atoms): 190 to 814 s each on 16 vCPUs (AMD EPYC, Intel Xeon)."]}